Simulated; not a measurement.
{"formula": "EuIn2As2", "space_group": "P6_3/mmc", "property": "relaxed structure and ground state", "method": {"name": "PBE+D3", "program": "dft", "in_general": "The crystal is relaxed with density functional theory in a plane-wave PAW code, using PBE+D3, with spin. That is PBE, a GGA functional, with the D3(BJ) correction for dispersion forces. DFT starts from a learned potential's guess (PET-MAD or PET-OMat) where that lies near the starting structure, and from the starting structure too where the guess goes far. A few collinear magnetic orders are tried wherever a moment survives, and the relaxation keeps the starting symmetry unless such an order lowers it. All this is at 0 K, for perfectly ordered crystals, without zero-point energy, spin–orbit coupling or a Hubbard U."}, "caution": "Some of these results are doubtful; see the notes after them.", "values": {"volume_Å3_per_atom": 27.29, "density_g_per_cm3": 6.47, "formation_energy_eV_per_atom": -0.605, "band_gap_eV": 0.0, "magnetic_order": "ferromagnetic", "net_spin_moment_μB_per_formula_unit": 6.99, "largest_atomic_spin_moment_μB": 6.78}, "structure": {"cell": {"a": 4.223, "c": 17.667}, "sites": [["Eu", "2a", 0, 0, 0], ["In", "4f", "1/3", "2/3", 0.1711], ["As", "4f", "1/3", "2/3", 0.6033]], "relaxed_in": "PBE+D3", "starting_structure": "a measured one from the Crystallography Open Database", "before_relaxation": {"space_group": "P6_3/mmc", "cell": {"a": 4.207, "c": 17.889}, "sites": [["Eu", "2a", 0, 0, 0], ["In", "4f", "1/3", "2/3", 0.1727], ["As", "4f", "1/3", "2/3", 0.6075]]}}, "measured": ["Measured at 90 K: a = 4.207 Å and c = 17.889 Å (Goforth et al., Inorganic Chemistry, 2008; COD 4306483). The relaxed volume is 0.5% smaller. In the measured cell, the relaxed fractional coordinates put every atom within 0.08 Å of its measured place."], "notes_on_the_results": {"notes": ["Relaxed EuIn₂As₂: space group P6_3/mmc, 10 atoms in the primitive cell, 27.29 Å³ per atom, 6.47 g/cm³", "Neighbours: Eu has 6 As at 3.05 Å [EuAs₆ octahedron]. In has 3 As at 2.72 Å and 1 In at 2.79 Å [InAs₃, with angles of 102°]. As has 3 In at 2.72 Å and 3 Eu at 3.05 Å. The shortest Eu–In distance is 3.88 Å.", "Formation energy: −0.605 eV per atom, from bcc Eu (space group Im-3m, antiferromagnetic in PBE+D3), fcc In (space group Fm-3m, not its usual form) and grey As (space group R-3m).", "Magnetism: undecided, since the lowest states are too close to rank with confidence. One has opposed spins and no net moment, and the results here are for another, which is ferromagnetic, with a net moment of 6.99 μB per formula unit (μ₀M = 0.597 T). The moments within atomic spheres, whose radii are about 0.4 of each atom's shortest bond and so grow with it, are Eu 6.78 μB.", "This is the lowest state found from eight collinear starts. On the structure relaxed from parallel spins, rougher runs with fewer k-points give the states these energies in meV per Eu, by the share of Eu–Eu pairs that are opposed: parallel, 0; none at 4.22 Å and half at 8.83 Å, +3.0; none at 4.22 Å and all at 8.83 Å, +4.1; 2/3 at 4.22 Å and none at 8.83 Å, +13.2. With the full k-points, and relaxed only where that promised a gain, the best other state of short period lies 2.8 meV per Eu higher. An order that turns over less often, as with two layers up and two down, or unevenly, as with one spin in four, lies closer to parallel spins, at +1.9 meV per Eu with the full k-points, but isn't counted as the best other state. The list leaves out further states, from +13.3 up.", "Band gap (PBE+D3): none, as the valence and conduction bands overlap, by at least 0.50 eV. The density of states at the Fermi level, averaged over about 0.1 eV, is 0.09 per eV per atom. Its spin polarisation is 89%, in favour of the majority spin. But PBE puts europium's filled 4f states too high, which often closes a gap, and makes what is said of the two spins unreliable. The electrons here nearly fill whole bands, so the real crystal may well be a semiconductor."], "on_the_method": {"caveats": ["The density of states at the Fermi level, averaged over about 0.1 eV, is 0.09 per eV per atom. Its spin polarisation is 89%, in favour of the majority spin. But PBE puts europium's filled 4f states too high, which often closes a gap, and makes what is said of the two spins unreliable."]}}, "run_times": {"this_calculation": ["PBE+D3 single point, 8 runs (spin-polarised): from 18 s (10 atoms, 162 k-points, light settings) to 2.0 min (10 atoms, 576 k-points) on 4 vCPUs (Intel Xeon), summing to 7.5 min.", "PBE+D3 single point, 7 runs (spin-polarised): from 15 s (20 atoms, 100 k-points, light settings) to 75 s (20 atoms, 288 k-points) on 16 vCPUs, summing to 4.4 min.", "PBE+D3 relaxation (10 atoms, 243 k-points, spin-polarised, 6 steps): 12 s on 16 vCPUs (AMD EPYC).", "PBE+D3 single point with band energies, 2 runs (10 atoms, 576 k-points, spin-polarised): 20 s (bands at 245 k-points) and 57 s (bands at 96 k-points) on 16 vCPUs.", "PBE+D3 single point with band energies (10 atoms, 576 k-points, bands at 13 k-points, spin-polarised): 1.8 min on 4 vCPUs (Intel Xeon).", "s-dftd3, D3 dispersion energies at several volumes (10 atoms): 1 s on 4 vCPUs (Intel Xeon).", "Together these used 2.2 vCPU-hours."]}}